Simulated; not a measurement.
{"formula": "Na2MgSi", "space_group": "P6_3/mmc", "property": "band gap", "method": {"name": "HSE06, without phonons or spin–orbit coupling, but for the values that name the coupling", "program": "dft", "known_error": "In our tests on 27 semiconductors to which it gave under 1 eV, HSE06 missed the measured gap by 0.2 eV on average."}, "notes": ["HSE06's band edges were sought on its k-mesh, at points where the ground state's bands lie at or near their edges, and where its own levels pointed to a narrower gap. So a place that symmetry doesn't fix is usually taken from those bands, and is only rough.", "Coordinates of k are in the reciprocal axes of the conventional cell."], "caution": "The crystal's structure or ground state is in some doubt; see the notes after the results.", "structure": {"cell": {"a": 4.749, "c": 9.634}, "sites": [["Na", "4f", "1/3", "2/3", 0.5791], ["Mg", "2b", 0, 0, 0.25], ["Si", "2c", "1/3", "2/3", 0.25]], "relaxed_in": "r²SCAN", "starting_structure": "a calculated one from the Alexandria database"}, "values": {"band_gap_eV": 0.38, "gap_type": "indirect", "valence_top_at": "near k = (0.03, 0, 0)", "conduction_bottom_at": "K", "least_direct_gap_eV": 0.56, "least_direct_gap_at": "Γ", "band_gap_with_spin_orbit_eV": 0.37}, "ground_state": {"method": "r²SCAN", "program": "dft", "energy_above_hull_meV_per_atom": 5, "band_gap_eV": 0.22, "magnetic_order": "none"}, "notes_on_the_results": {"notes": ["The gap with spin–orbit coupling is HSE06's, less the 0.01 eV that the coupling takes from the gap in r²SCAN on this structure.", "The remaining notes are on the crystal's structure and ground state.", "Learned potentials relaxed some other structures of this formula and put them higher, and DFT didn't calculate them, so one may still be lower."]}, "run_times": {"this_property": ["HSE06 single point with band energies, 2 runs (8 atoms, 108 k-points): 24 s (bands at 3 k-points) and 28 s (bands at 4 k-points) on 16 vCPUs (Intel Xeon).", "r²SCAN+SOC single point with band energies (8 atoms, 108 k-points, with a search for the band edges over many further k-points): 5 s on 16 vCPUs (AMD EPYC).", "Together these used 15 vCPU-minutes.", "Of these, the runs added for a study of the band edges with spin–orbit coupling (methods run: r²SCAN+SOC) used 80 vCPU-seconds.", "A calculation may also rest on runs that weren't added for it."]}}